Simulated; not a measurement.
{"formula": "Zr4GaC2S", "space_group": "P-6m2", "property": "Bader charges", "method": {"name": "r²SCAN, with Bader's analysis of the density", "program": "our DFT code", "known_error": "In our tests on over 100 crystals, our DFT code's and VASP's mean charges of an element differed by 0.01 e in the median, and by about 0.3 e at most, in perchlorates, where our DFT code's match a calculation with all the electrons."}, "notes": ["Sites are numbered by element in the order of the structure's list, and are given only where an element's atoms differ by 0.05 e or more.", "A Bader charge is not an oxidation state: in a salt it's usually smaller, and in an alloy it also counts how the atoms share the space.", "Our own script averages the atoms' charges, and gives any maximum of the density on a bond between two like atoms of a non-metal or metalloid to those atoms.", "Electrons between the atoms, as in an electride, count as an atom's unless the density has a maximum there."], "values": {"mean_charges_e": {"Zr": 1.73, "Ga": -1.1, "C": -2.21, "S": -1.4}, "charges_of_unlike_sites_e": {"Zr1": 1.82, "Zr2": 1.65}, "mean_basin_volumes_Å3": {"Zr": 13.4, "Ga": 25.6, "C": 14.9, "S": 21.0}}, "structure": {"cell": {"a": 3.382, "c": 13.14}, "sites": [["Zr", "2g", 0, 0, 0.3604], ["Zr", "2h", "1/3", "2/3", 0.1711], ["Ga", "1a", 0, 0, 0], ["C", "2i", "2/3", "1/3", 0.2656], ["S", "1d", "1/3", "2/3", 0.5]], "relaxed_in": "r²SCAN", "starting_structure": "a calculated one from the Open Quantum Materials Database"}, "ground_state": {"method": "r²SCAN", "program": "our DFT code", "energy_above_hull_meV_per_atom": 21, "magnetic_order": "none"}, "run_times": {"this_property": ["Our DFT code, r²SCAN single point with Bader charges (8 atoms, 900 k-points): 24 s on 4 vCPUs (AMD EPYC)."]}}